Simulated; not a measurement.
{"series": "The ions of IrCl₂₋ₙ(OH)ₙ, in the gas", "what_changes": "the number of Cl ligands that OH replaces, n", "about": "These values are gathered from the members' own records, and the series may have further members that aren't given here. A pair of members is compared in the methods that have both. The methods disagree on it if two put it in opposite orders, each by more than any stated margin, and it's otherwise too close to tell if one is within that margin. Signs are counted likewise. A percentage is null where the mean size is within the margin. Agreement between methods doesn't show that they're right.", "quantities": [{"quantity": "the vertical ionisation energy, in eV", "methods_and_checks": ["Single points in PySCF, in a triple-zeta basis with diffuse functions (quadruple zeta for CCSD(T)), on ωB97X-D3(BJ) structures, with a shared spin–orbit shift and, unless the value is vertical, zero-point energy. A member may never have been made. The check that follows covers only the members that are marked as within it. On 24 measured vertical ionisation energies of transition metals' compounds (d⁰ and d¹⁰ halides and oxides, metallocenes and two carbonyls), ωB97M-V is off by a mean of 0.22 eV (2.3%), which passes the limit of 5% that was set beforehand, as do its trends."], "members": [{"member": "IrCl2", "ωB97M-V": 10.1, "PBE0-D3(BJ)": 9.8, "r²SCAN-D4": 9.73, "B2GP-PLYP-D3(BJ)": 9.91, "CCSD(T)": 10.0}, {"member": "IrCl(OH)", "note": "The lowest state of IrCl(OH)⁺ at the neutral's structure differs from the neutral's by more than one electron's orbital, so a spectrum's first strong band may be another's.", "ωB97M-V": 9.74, "PBE0-D3(BJ)": 9.48, "r²SCAN-D4": 9.43, "B2GP-PLYP-D3(BJ)": 9.6, "CCSD(T)": 9.68}, {"member": "Ir(OH)2", "note": "In the reference determinant of B2GP-PLYP-D3(BJ), Ir(OH)2⁺ at the neutral's structure is a mixture of spins (⟨S²⟩ is 2.16, against 2.00 for a pure triplet), which makes B2GP-PLYP-D3(BJ) less sure. The quartet of Ir(OH)2 lies too close to its doublet to be sure of its spin. Its own record has more doubts.", "ωB97M-V": 9.07, "PBE0-D3(BJ)": 9.01, "r²SCAN-D4": 9.03, "B2GP-PLYP-D3(BJ)": 9.03, "CCSD(T)": 9.07}], "agreement": {"margin": 0.05, "all methods": {"on_each_member's_sign": {"agree": 3, "disagree": 0}, "on_each_pair's_order": {"agree": 3, "disagree": 0}}, "PBE0-D3(BJ) against ωB97M-V": {"on_each_member's_sign": {"agree": 3, "disagree": 0}, "on_each_pair's_order": {"agree": 3, "disagree": 0}, "mean_difference": -0.207, "mean_absolute_difference_as_percent_of_the_mean_size": 2.1, "mean_absolute_difference_in_changes_between_members_as_percent_of_their_mean_size": 23.3}, "r²SCAN-D4 against ωB97M-V": {"on_each_member's_sign": {"agree": 3, "disagree": 0}, "on_each_pair's_order": {"agree": 3, "disagree": 0}, "mean_difference": -0.24, "mean_absolute_difference_as_percent_of_the_mean_size": 2.5, "mean_absolute_difference_in_changes_between_members_as_percent_of_their_mean_size": 32.0}, "B2GP-PLYP-D3(BJ) against ωB97M-V": {"on_each_member's_sign": {"agree": 3, "disagree": 0}, "on_each_pair's_order": {"agree": 3, "disagree": 0}, "mean_difference": -0.123, "mean_absolute_difference_as_percent_of_the_mean_size": 1.3, "mean_absolute_difference_in_changes_between_members_as_percent_of_their_mean_size": 14.6}, "CCSD(T) against ωB97M-V": {"on_each_member's_sign": {"agree": 3, "disagree": 0}, "on_each_pair's_order": {"agree": 3, "disagree": 0}, "mean_difference": -0.0533, "mean_absolute_difference_as_percent_of_the_mean_size": 0.6, "mean_absolute_difference_in_changes_between_members_as_percent_of_their_mean_size": 9.7}}}, {"quantity": "the adiabatic ionisation energy, in eV", "methods_and_checks": ["Single points in PySCF, in a triple-zeta basis with diffuse functions (quadruple zeta for CCSD(T)), on ωB97X-D3(BJ) structures, with a shared spin–orbit shift and, unless the value is vertical, zero-point energy. A member may never have been made. Each ion has the lowest form that any start reached. Other isomers weren't searched for, and may lie lower. The check that follows covers only the members that are marked as within it. On 23 measured adiabatic ionisation energies of transition metals' compounds (small oxides, carbonyls, Cp compounds and three monofluorides), ωB97M-V is off by a mean of 0.22 eV (2.9%), which passes the limit of 5% that was set beforehand, as do its trends."], "members": [{"member": "IrCl2", "ωB97M-V": 10.08, "PBE0-D3(BJ)": 9.77, "r²SCAN-D4": 9.72, "B2GP-PLYP-D3(BJ)": 9.89, "CCSD(T)": 9.98}, {"member": "IrCl(OH)", "note": "The methods disagree on the spin of IrCl(OH)⁺: the quintet is lower in PBE0-D3(BJ), by up to 0.07 eV. The relaxed IrCl(OH)⁺ is taken as the singlet in every method. The triplet of IrCl(OH)⁺ lies too close to its singlet to be sure of its spin. Its own record has more doubts.", "ωB97M-V": 9.5, "PBE0-D3(BJ)": 9.36, "r²SCAN-D4": 9.18, "B2GP-PLYP-D3(BJ)": 9.36, "CCSD(T)": 9.38}, {"member": "Ir(OH)2", "note": "The quartet of Ir(OH)2 lies too close to its doublet to be sure of its spin. In ωB97M-V, Ir(OH)2 is a mixture of spins (⟨S²⟩ is 0.94, against 0.75 for a pure doublet), and no energy is corrected for that.", "ωB97M-V": 8.63, "PBE0-D3(BJ)": 8.61, "r²SCAN-D4": 8.57, "B2GP-PLYP-D3(BJ)": 8.34, "CCSD(T)": 8.46}], "agreement": {"margin": 0.05, "all methods": {"on_each_member's_sign": {"agree": 3, "disagree": 0}, "on_each_pair's_order": {"agree": 3, "disagree": 0}}, "PBE0-D3(BJ) against ωB97M-V": {"on_each_member's_sign": {"agree": 3, "disagree": 0}, "on_each_pair's_order": {"agree": 3, "disagree": 0}, "mean_difference": -0.157, "mean_absolute_difference_as_percent_of_the_mean_size": 1.7, "mean_absolute_difference_in_changes_between_members_as_percent_of_their_mean_size": 20.0}, "r²SCAN-D4 against ωB97M-V": {"on_each_member's_sign": {"agree": 3, "disagree": 0}, "on_each_pair's_order": {"agree": 3, "disagree": 0}, "mean_difference": -0.247, "mean_absolute_difference_as_percent_of_the_mean_size": 2.6, "mean_absolute_difference_in_changes_between_members_as_percent_of_their_mean_size": 20.7}, "B2GP-PLYP-D3(BJ) against ωB97M-V": {"on_each_member's_sign": {"agree": 3, "disagree": 0}, "on_each_pair's_order": {"agree": 3, "disagree": 0}, "mean_difference": -0.207, "mean_absolute_difference_as_percent_of_the_mean_size": 2.2, "mean_absolute_difference_in_changes_between_members_as_percent_of_their_mean_size": 10.3}, "CCSD(T) against ωB97M-V": {"on_each_member's_sign": {"agree": 3, "disagree": 0}, "on_each_pair's_order": {"agree": 3, "disagree": 0}, "mean_difference": -0.13, "mean_absolute_difference_as_percent_of_the_mean_size": 1.4, "mean_absolute_difference_in_changes_between_members_as_percent_of_their_mean_size": 4.8}}}, {"quantity": "the adiabatic electron affinity, in eV", "methods_and_checks": ["Single points in PySCF, in a triple-zeta basis with diffuse functions (quadruple zeta for CCSD(T)), on ωB97X-D3(BJ) structures, with a shared spin–orbit shift and, unless the value is vertical, zero-point energy. A member may never have been made. Each ion has the lowest form that any start reached. Other isomers weren't searched for, and may lie lower. The check that follows covers only the members that are marked as within it. On 36 measured adiabatic electron affinities of transition metals' compounds (mostly oxides and carbonyls, with only two halides), ωB97M-V is off by a mean of 0.20 eV (9.8%), which passes the limit of 12% that was set beforehand, as do its trends."], "members": [{"member": "IrCl2", "ωB97M-V": 3.04, "PBE0-D3(BJ)": 2.94, "r²SCAN-D4": 2.88, "B2GP-PLYP-D3(BJ)": 3.06, "CCSD(T)": 3.06}, {"member": "IrCl(OH)", "ωB97M-V": 2.46, "PBE0-D3(BJ)": 2.4, "r²SCAN-D4": 2.36, "B2GP-PLYP-D3(BJ)": 2.53, "CCSD(T)": 2.58}, {"member": "Ir(OH)2", "note": "The quartet of Ir(OH)2 lies too close to its doublet to be sure of its spin. In ωB97M-V, Ir(OH)2 is a mixture of spins (⟨S²⟩ is 0.94, against 0.75 for a pure doublet), and no energy is corrected for that.", "ωB97M-V": 1.88, "PBE0-D3(BJ)": 1.84, "r²SCAN-D4": 1.74, "B2GP-PLYP-D3(BJ)": 1.99, "CCSD(T)": 2.0}], "agreement": {"margin": 0.05, "all methods": {"on_each_member's_sign": {"agree": 3, "disagree": 0}, "on_each_pair's_order": {"agree": 3, "disagree": 0}}, "PBE0-D3(BJ) against ωB97M-V": {"on_each_member's_sign": {"agree": 3, "disagree": 0}, "on_each_pair's_order": {"agree": 3, "disagree": 0}, "mean_difference": -0.0667, "mean_absolute_difference_as_percent_of_the_mean_size": 2.7, "mean_absolute_difference_in_changes_between_members_as_percent_of_their_mean_size": 5.2}, "r²SCAN-D4 against ωB97M-V": {"on_each_member's_sign": {"agree": 3, "disagree": 0}, "on_each_pair's_order": {"agree": 3, "disagree": 0}, "mean_difference": -0.133, "mean_absolute_difference_as_percent_of_the_mean_size": 5.4, "mean_absolute_difference_in_changes_between_members_as_percent_of_their_mean_size": 5.2}, "B2GP-PLYP-D3(BJ) against ωB97M-V": {"on_each_member's_sign": {"agree": 3, "disagree": 0}, "on_each_pair's_order": {"agree": 3, "disagree": 0}, "mean_difference": 0.0667, "mean_absolute_difference_as_percent_of_the_mean_size": 2.7, "mean_absolute_difference_in_changes_between_members_as_percent_of_their_mean_size": 7.8}, "CCSD(T) against ωB97M-V": {"on_each_member's_sign": {"agree": 3, "disagree": 0}, "on_each_pair's_order": {"agree": 3, "disagree": 0}, "mean_difference": 0.0867, "mean_absolute_difference_as_percent_of_the_mean_size": 3.5, "mean_absolute_difference_in_changes_between_members_as_percent_of_their_mean_size": 8.6}}}, {"quantity": "the peak of the total cross section for ionisation by electrons, in Å²", "methods_and_checks": ["The binary-encounter-Bethe (BEB) model, on PySCF's Hartree–Fock orbitals with its threshold moved to DFT's ionisation energy, or on G₀W₀'s levels from ωB97X-D3(BJ). Both have core potentials beyond Ne. On 1 measured peak cross section of a transition metal's compound, BEB on Hartree–Fock's levels is off by 0.30 Å² (2.0%), but that is too few to judge."], "members": [{"member": "IrCl2", "BEB on Hartree–Fock's levels": 10.7, "BEB on G₀W₀'s levels": 12.7}, {"member": "IrCl(OH)", "BEB on Hartree–Fock's levels": 9.62, "BEB on G₀W₀'s levels": 11.6}, {"member": "Ir(OH)2", "note": "The quartet of Ir(OH)2 lies too close to its doublet to be sure of its spin. In ωB97M-V, Ir(OH)2 is a mixture of spins (⟨S²⟩ is 0.94, against 0.75 for a pure doublet), and no energy is corrected for that.", "BEB on Hartree–Fock's levels": 8.9, "BEB on G₀W₀'s levels": 11.0}], "agreement": {"BEB on G₀W₀'s levels against BEB on Hartree–Fock's levels": {"on_each_member's_sign": {"agree": 3, "disagree": 0}, "on_each_pair's_order": {"agree": 3, "disagree": 0}, "mean_difference": 2.03, "mean_absolute_difference_as_percent_of_the_mean_size": 20.8, "mean_absolute_difference_in_changes_between_members_as_percent_of_their_mean_size": 6.7}}}, {"quantity": "the mean static electronic polarisability, in Å³", "methods_and_checks": ["ωB97M-V without its VV10 term, in PySCF, with all electrons in x2c-TZVPPall and diffuse functions. The polarisability is the electronic part alone, from the dipole in small static fields. The check that follows covers only the members that are marked as within it. On 16 measured polarisabilities (of hydrides, halides, three metallocenes and OsO4), ωB97M-V is off by a mean of 0.31 Å³ (3.6%), which passes the limit of 6% that was set beforehand, as do its trends."], "members": [{"member": "IrCl2", "ωB97M-V": 10.2}, {"member": "IrCl(OH)", "ωB97M-V": 8.71}, {"member": "Ir(OH)2", "note": "The quartet of Ir(OH)2 lies too close to its doublet to be sure of its spin. In ωB97M-V, Ir(OH)2 is a mixture of spins (⟨S²⟩ is 0.94, against 0.75 for a pure doublet), and no energy is corrected for that.", "ωB97M-V": 7.26}]}]}